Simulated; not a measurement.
{"formula": "YCl3", "space_group": "C2/m", "property": "relaxed structure and ground state", "method": {"name": "PBE0", "program": "dft", "in_general": "The crystal is relaxed with density functional theory in a plane-wave PAW code, using PBE0, a hybrid functional with a quarter of exact exchange, with spin. DFT starts from a learned potential's guess (PET-MAD or PET-OMat) where that lies near the starting structure, and from the starting structure too where the guess goes far. A few collinear magnetic orders are tried wherever a moment survives, and the relaxation keeps the starting symmetry unless such an order lowers it. All this is at 0 K, for perfectly ordered crystals, without zero-point energy, spin–orbit coupling, a Hubbard U or long-range dispersion forces. Here r²SCAN relaxes each crystal first and searches its magnetic orders. PBE0 then relaxes it again on a coarser k-mesh, and its energy is corrected to the usual mesh by the change that r²SCAN shows between the two. In HSE06, where we tested it, that leaves an error of about 2 meV per atom in an insulator, and up to 20 in a metal. Where both functionals give a crystal no moments and a gap of over 0.15 eV, and r²SCAN shows that the coarser mesh displaces its structure, that is corrected in the same way."}, "structure": {"cell": {"a": 6.964, "b": 12.052, "c": 7.123, "beta": 108.22}, "sites": [["Y", "4g", 0, 0.1666, 0], ["Cl", "4i", 0.1953, 0, 0.2198], ["Cl", "8j", 0.243, 0.1869, 0.781]], "relaxed_in": "PBE0", "starting_structure": "a measured one from the Crystallography Open Database", "before_relaxation": {"space_group": "C2/m", "cell": {"a": 6.92, "b": 11.94, "c": 6.44, "beta": 111}, "sites": [["Y", "4g", 0, 0.166, 0], ["Cl", "4i", 0.211, 0, 0.247], ["Cl", "8j", 0.229, 0.179, 0.76]]}}, "values": {"volume_Å3_per_atom": 35.49, "density_g_per_cm3": 2.28, "formation_energy_eV_per_atom": -2.514, "band_gap_eV": 7.22, "least_direct_gap_eV": 7.29, "magnetic_order": "none"}, "measured": ["Measured at an unlisted temperature: a = 6.920 Å, b = 11.940 Å, c = 6.440 Å and β = 111.00° (Templeton and Carter, Journal of Physical Chemistry 58, 940, 1954; COD 1528118). The relaxed volume is 14.3% larger. In the measured cell, the relaxed fractional coordinates put every atom within 0.17 Å of its measured place."], "notes_on_the_results": {"notes": ["Relaxed YCl₃: space group C2/m, 8 atoms in the primitive cell, 35.49 Å³ per atom, 2.28 g/cm³", "Neighbours: Y has 6 Cl at 2.65 Å [YCl₆ octahedron, angles 81 to 97°]. Cl1 has 2 Y at 2.65 Å (99° apart). Cl2 has 2 Y at 2.65 Å (99° apart).", "The strongest bonds, judged by their lengths, form layers, and the shortest contact between those is Cl–Cl at 4.31 Å.", "Formation energy: −2.514 eV per atom, from hcp Y (space group P6_3/mmc, ferromagnetic in the lowest state that our search found in PBE0, unlike the real metal) and Cl₂ molecules.", "Magnetism: no moments.", "r²SCAN had relaxed the crystal to 32.09 Å³ per atom.", "Band gap (PBE0): 7.22 eV, indirect, from a point near k = (0, 0.5, 0) to the zone-boundary point k = (0, 1, 0). At their nearest, the two edges' k-points lie 0.26 Å⁻¹ apart. The least direct gap is 7.29 eV, at the zone-boundary point k = (0, 1, 0). On this structure r²SCAN's gap is 5.58 eV, and its least direct gap is 5.64 eV. Here k is in the reciprocal axes of the conventional cell."]}, "run_times": {"this_calculation": ["r²SCAN single point, 3 runs (8 atoms): from 4 s (18 k-points) to 12 s (36 k-points, spin-polarised) on 4 vCPUs (AMD EPYC), summing to 26 s.", "r²SCAN relaxation (8 atoms, 36 k-points, 6 steps): 11 s on 4 vCPUs (AMD EPYC).", "r²SCAN relaxation (8 atoms, 180 k-points, 2 steps): 17 s on 16 vCPUs (Intel Xeon).", "PBE0 relaxation, 2 runs (8 atoms, 18 k-points): 24 s (2 steps) and 32 s (7 steps) on 16 vCPUs (Intel Xeon).", "r²SCAN single point with band energies, 2 runs (8 atoms, 32 k-points): 8 s (bands at 46 k-points) and 11 s (bands at 85 k-points) on 4 vCPUs (AMD EPYC).", "PBE0 single point with band energies (8 atoms, 3×3×3 k-mesh, bands at 7 k-points): 16 s on 16 vCPUs (Intel Xeon).", "Together these used 27 vCPU-minutes."]}}